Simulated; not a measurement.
{"formula": "Na11Li5Ba14N6", "space_group": "F-43m", "property": "surface energy and work function", "of": {"face": "(1 1 1)", "terminations": ["3 Na, with 3 Li at 1.78 Å beneath it as cut", "Na, with 3 Na at 1.77 Å beneath it as cut"]}, "method": {"name": "r²SCAN on a slab", "program": "dft", "known_error": "In our r²SCAN tests, work functions were 0.2 eV too low on average and up to 0.7 (37 faces of 16 crystals), and five elements' mean surface energies within 21% of measurement; compounds' are untested."}, "notes": ["The surface stress is rough: in our test on one face of a metal, it went from 0.8 to 1.9 N/m with the mesh and the thickness.", "The cut parts a slightly buckled plane of atoms, and a face that ends in the whole plane can have very different values.", "The slab's two sides differ, so its energy and stress are their means, and any pair of numbers is in the order of the terminations.", "The slab is bare and stoichiometric. A learned potential (PET-OMat) chose its cut and starting positions, from which r²SCAN relaxed it, with its middle held. A reconstruction may have been missed, and no other thickness was tried."], "caution": "Some of these results are doubtful; see the notes after them.", "values": {"mean_surface_energy_J_per_m2": 0.21, "work_function_eV": [2.49, 2.67], "mean_tensile_surface_stress_averaged_over_directions_N_per_m": 0.3, "outer_atoms_move_out_from_slab_middle_A": [{"Na": 0.06}, {"Na": 0.71}]}, "structure": {"cell": {"a": 17.846}, "sites": [["Na", "4a", 0, 0, 0], ["Na", "16e", 0.1723, 0.1723, 0.1723], ["Na", "24g", 0.5093, 0.25, 0.25], ["Li", "4b", 0.5, 0.5, 0.5], ["Li", "16e", 0.8175, 0.8175, 0.8175], ["Ba", "16e", 0.3981, 0.3981, 0.3981], ["Ba", "16e", 0.6024, 0.6024, 0.6024], ["Ba", "24f", 0.2162, 0, 0], ["N", "24f", 0.354, 0, 0]], "relaxed_in": "r²SCAN", "starting_structure": "a calculated one from the Materials Project", "slab": {"atoms": 36, "thickness_A": 10.3, "surface_cell": {"a": 12.62, "b": 12.62, "gamma": 120.0}}}, "ground_state": {"method": "r²SCAN", "program": "dft", "energy_above_hull_meV_per_atom": 31, "magnetic_order": "none"}, "notes_on_the_results": {"notes": ["The atoms of so soft a crystal can stay where the learned potential left them, with forces under the limit, so the outer atoms' moves are unsure.", "The cut breaks 6.5 Na–Ba (3.86 to 4.23 Å) and 4.4 Na–Na (3.79 Å) bonds per nm², besides 8.7 Na–Ba (4.40 to 4.50 Å) contacts, for the two new faces together.", "Another cut of this face gives 0.21 J/m², as the mean of its two sides.", "The remaining notes are on the crystal's structure and ground state.", "The crystal's relaxation moved far from the starting structure."]}, "run_times": {"this_property": ["The learned potential PET-OMat, first guess at the structure, which DFT may not use (36 atoms): 11 s on 4 vCPUs (AMD EPYC).", "The learned potential PET-OMat, screening and relaxations of candidate slabs, 3 runs (at most 112 atoms): from 60 s (1 face) to 5.9 min (8 faces) on 16 vCPUs, summing to 9.7 min.", "r²SCAN relaxation in a fixed cell, 6 runs (9 k-points, cell with vacuum): from 27 s (36 atoms, 6 steps) to 6.3 min (72 atoms, 8 steps) on 16 vCPUs, summing to 15 min.", "r²SCAN single point, 9 runs: from 21 s (36 atoms, 25 k-points, cell with vacuum) to 9.6 min (36 atoms, 220 k-points) on 16 vCPUs, summing to 30 min.", "Together these used 15 vCPU-hours.", "These runs were for 6 cuts of its faces together."]}}